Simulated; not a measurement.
{"film": "amorphous HfO₂", "guest": "Li", "charge": "+1", "method": "Plane-wave PAW DFT in our DFT code, at Γ, in fixed periodic cells with one added atom of the guest. Many starts were proposed by a learned potential, and r²SCAN found every structure here, with a cutoff of 330 eV, coarse grids and a held total spin. Energies are single points at those structures, with a free spin and the program's search for lower electronic states, in r²SCAN, r²SCAN+rVV10 and PBEsol at 570 eV, and in HSE06 and DD-PBE0 at 510 eV. (The cutoffs are smooth, and the program's warnings quote their upper ends, 10% higher.) Another method may prefer another site, spin or path than r²SCAN's. DD-PBE0 is PBE0 with 1/ε∞ of exact exchange, here 0.23. A full shell with a wide gap was tested for a magnetic state only in r²SCAN. There is no spin–orbit coupling, and no thermal or zero-point term. A cell's highest filled and lowest empty Kohn–Sham levels are given where they lie at the guest, shifted for its images, which can put them outside the gap.", "cells": "The film is modelled by 6 periodic cells, with no surface, which were chosen from 12 for a low energy and a wide gap. First the learned potential PET-MAD-S 1.6 quenched them from the melt at a median rate of about 70 K/ps, with springs to keep hot anions from pairing. r²SCAN, in an earlier build of our DFT code, then aged each by keeping whichever of over 100 local disturbances lowered it, and r²SCAN+rVV10 relaxed it to zero stress. This record uses 4 of them.", "check_against_measurements": "This film and charge haven't been checked. In the method's main check, which it missed, singly charged ions' barriers in SiO₂ and As₂Se₃ were about a quarter too low. Six looser comparisons were from 56% too low to 31% too high, and four disputed or doubtful measurements were missed by factors of 2 to 9.", "known_errors": "Cells' barriers scatter by a median 21% of their mean. A missed chain leaves a barrier too high, and a missed site too low. Searched twice as hard from another seed, 11 barriers under 2.8 eV moved by a mean of 7% (37% at worst). Higher ones are usually too high: 11 moved by a mean of 12% (39% at worst), mostly downwards. The RPA, at r²SCAN's structures, differed from 113 full shells' barriers by a mean of 4%, and VASP's r²SCAN from 14 barriers by 1%. In cells four times as large, 9 barriers at charge +1 moved by a mean of 1.4%, and 3 other saddles weren't found again. Real films have rarer and deeper traps, and other defects, than a few small cells do.", "film_alone": {"atoms_in_a_cell": {"Hf": 36, "O": 72}, "density_g_per_cm3": 9.71, "r²SCAN_permittivity_at_Γ_as_a_median_of_three_cells": {"static": 19.0, "optical": 4.43}, "gap_at_Γ_eV": {"r²SCAN": 4.46, "r²SCAN+rVV10": 4.43, "PBEsol": 3.91, "HSE06": 5.57, "DD-PBE0": 6.14}}, "definitions": "A cell's barrier is the highest top on the lowest chain of hops found that takes the guest from its lowest site to a site at least 10 Å away, and counts from the lowest site. The search, in r²SCAN, pulled the guest from the low sites in many directions, ran elastic bands between some of them, converged the saddles that mattered, and relaxed to both sides of each. The other methods were run only at the first site and r²SCAN's one or two highest tops, so they can miss their own highest. It's that atom's own barrier, with no field and no other defect. The charge is the whole cell's, and the barrier has no correction for its images. The film's strain energy is that of its atoms as they stand, with the guest taken away, over the untouched film. Its lasting change compares the last site with the first, each emptied and relaxed. Two of the film's atoms count as bonded up to 0.33 Å over their covalent radii's sum, unless both are Si, Ge, B or P and they share two or more N, O or C neighbours. A bond is listed as broken or made only if their distance also changes by over 0.5 Å, and a metal's contacts with metals, Si or Ge aren't listed.", "this_charge's_mean_energy_over_the_stablest_at_mid-gap_eV": {"r²SCAN": 0.0, "HSE06": 0.0}, "mean_barrier_eV": {"r²SCAN": 1.97, "r²SCAN+rVV10": 1.98, "PBEsol": 1.83, "HSE06": 1.99, "DD-PBE0": 1.99}, "methods_spread_percent_of_r²SCAN's": 8, "methods_agree_on_the_cells'_order": true, "rates": {"about": "log₁₀ of the rate a second of such a move, from each method's mean barrier, with an assumed prefactor of 10¹³ a second, no field, and the film and the charge unchanged. An error of 0.2 eV is 1.5 powers of ten at 400 °C.", "100 °C": {"r²SCAN": -13.6, "r²SCAN+rVV10": -13.7, "PBEsol": -11.7, "HSE06": -13.9, "DD-PBE0": -13.9, "r²SCAN's_slowest_and_fastest_cells": [-24.3, -5.1]}, "400 °C": {"r²SCAN": -1.7, "r²SCAN+rVV10": -1.8, "PBEsol": -0.7, "HSE06": -1.9, "DD-PBE0": -1.9, "r²SCAN's_slowest_and_fastest_cells": [-7.7, 3.0]}}, "by_cell": {"cell 1": {"search": "206 pulls and 8 bands met 40 sites and 23 converged saddles, in 5,163 force calls, of which the last 3,695 gained little or nothing.", "barrier_eV": {"r²SCAN": 2.76, "r²SCAN+rVV10": 2.77, "PBEsol": 2.6, "HSE06": 2.78, "DD-PBE0": 2.78, "RPA on r²SCAN's orbitals, at Γ only, with a screening cutoff of 400 eV": 2.86}, "r²SCAN": {"lowest_site": {"film's_bonds_changed": "none", "neighbours_Å": "O 1.78, O 1.87, O 1.89, O 1.97", "guest's_Bader_charge_e": 0.88, "cell's_moment_μB": 0, "film's_strain_energy_eV": 0.53, "atoms_within_3.6_Å_of_the_guest_xyz": "O -0.68 -1.30 1.01; O 1.06 -0.76 -1.34; O 1.61 0.57 0.82; O -0.67 1.83 -0.28; Hf 0.83 2.44 1.17; Hf 2.44 0.85 -1.30; O -2.95 -0.13 0.38; O -1.47 -1.74 -1.93; Hf -2.21 -2.07 0.04; Hf 0.57 -1.77 2.41; Hf -0.09 -0.57 -3.03; O 0.79 1.32 -2.72; Hf -2.42 1.86 0.82; O -0.94 2.05 2.22; O 2.02 -2.28 0.88; O 1.80 2.82 -0.63; Hf 2.08 -2.56 -1.24; O -0.36 -0.19 3.50; Hf 3.24 -0.66 1.28"}, "highest_top": {"distance_from_the_lowest_site_Å": 10.0, "film's_bonds_changed_since_then": "none", "neighbours_Å": "O 1.67, O 1.71, O 1.87, O 2.32, Hf 2.33, O 2.44, Hf 2.54", "guest's_Bader_charge_e": 0.86, "cell's_moment_μB": 0, "film's_strain_energy_eV": 1.35, "atoms_within_3.6_Å_of_the_guest_xyz": "O 0.62 -1.27 0.89; O 0.74 1.52 -0.30; O -1.83 0.23 0.30; O 0.07 0.85 2.16; Hf -1.10 1.24 -1.65; O -1.32 -1.08 -1.75; Hf -1.29 -0.90 1.99; Hf 1.92 1.01 1.49; Hf -0.13 -2.71 -0.58; O -1.75 -2.40 0.58; O 1.51 -1.99 -1.75; O 0.42 0.51 -2.99; O -2.42 2.53 -0.47; O 3.53 -0.11 0.15"}, "hops": [{"top_eV": 2.57, "neighbours_at_the_top_Å": "O 1.66, O 1.68, O 1.88, O 2.23, Hf 2.39, Hf 2.41", "next_site_eV": 0.66, "neighbours_there_Å": "O 1.89, O 1.98, O 2.11, O 2.15, Hf 2.73", "guest_moves_Å": 6.0, "film's_largest_move_Å": 0.2, "lesser_sites_passed": 2}, {"top_eV": 0.98, "neighbours_at_the_top_Å": "O 1.75, O 2.12, O 2.25, O 2.28, Hf 2.75", "next_site_eV": 0.78, "neighbours_there_Å": "O 1.79, O 1.92, O 2.15, O 2.21, O 2.33, Hf 2.83", "guest_moves_Å": 2.1, "film's_largest_move_Å": 0.2}, {"top_eV": 2.76, "neighbours_at_the_top_Å": "O 1.67, O 1.71, O 1.87, O 2.32, Hf 2.33, O 2.44, Hf 2.54", "next_site_eV": 1.11, "neighbours_there_Å": "O 1.91, O 1.96, O 2.00, O 2.08, O 2.15", "guest_moves_Å": 3.6, "film's_largest_move_Å": 0.4}], "film's_bonds_changed_at_the_end": {"broken": {"Hf–O": 1}}, "lasting_change_in_the_film_eV": 0.0}}, "cell 2": {"search": "343 pulls and 21 bands met 70 sites and 19 converged saddles, in 7,721 force calls, of which the last 3,686 gained little or nothing.", "barrier_eV": {"r²SCAN": 1.84, "r²SCAN+rVV10": 1.85, "PBEsol": 1.62, "HSE06": 1.78, "DD-PBE0": 1.8}, "r²SCAN": {"lowest_site": {"film's_bonds_changed": "none", "neighbours_Å": "O 1.91, O 1.93, O 2.04, O 2.06", "guest's_Bader_charge_e": 0.89, "cell's_moment_μB": 0, "film's_strain_energy_eV": 0.75, "atoms_within_3.6_Å_of_the_guest_xyz": "O 1.84 -0.08 -0.48; O -0.40 1.88 -0.19; O 0.25 -0.20 2.02; O -1.01 -1.80 -0.02; O -1.77 0.26 -1.99; O 0.81 1.14 -2.44; Hf 1.85 2.03 -0.80; Hf -2.67 -0.83 -0.61; Hf -0.29 -2.15 1.88; O -2.64 0.27 1.12; Hf 2.61 -0.03 1.50; Hf -1.91 2.22 1.10; O 2.07 1.93 1.38; O 1.77 -2.31 1.27; O 0.04 -1.81 -2.66; Hf 1.78 -0.71 -2.75; Hf -1.27 2.27 -2.31"}, "highest_top": {"distance_from_the_lowest_site_Å": 6.3, "film's_bonds_changed_since_then": {"broken": {"Hf–O": 2}, "made": {"Hf–O": 2}}, "neighbours_Å": "O 1.84, O 1.92, O 2.00, O 2.39, O 2.43", "guest's_Bader_charge_e": 0.89, "cell's_moment_μB": 0, "film's_strain_energy_eV": 1.46, "atoms_within_3.6_Å_of_the_guest_xyz": "O -0.40 -0.48 1.73; O 1.48 -1.20 -0.18; O 1.30 1.51 0.19; O -2.09 0.81 -0.84; O -0.82 -1.58 -1.66; Hf -2.10 0.87 1.30; Hf 2.18 0.45 -1.49; Hf 0.29 -2.81 -0.54; O -2.52 -1.31 0.66; O -1.37 2.67 0.39; O 0.93 1.87 -2.29; Hf 2.62 -0.88 1.45; Hf 0.35 3.22 -0.41; Hf -2.82 -0.91 -1.48; O 1.39 -0.74 -2.97; Hf -1.43 -1.93 2.63"}, "hops": [{"top_eV": 0.79, "neighbours_at_the_top_Å": "O 1.74, O 1.74, O 1.89, O 2.50", "next_site_eV": 0.53, "neighbours_there_Å": "O 1.80, O 1.90, O 2.02, O 2.02, O 2.12, Hf 2.53", "guest_moves_Å": 2.6, "film's_largest_move_Å": 0.2}, {"top_eV": 1.81, "neighbours_at_the_top_Å": "O 1.78, O 1.79, O 2.13, O 2.32", "next_site_eV": 1.05, "neighbours_there_Å": "O 1.88, O 1.91, O 1.93, O 1.94, O 2.34", "guest_moves_Å": 2.8, "film's_largest_move_Å": 0.3, "lesser_sites_passed": 1}, {"top_eV": 1.84, "neighbours_at_the_top_Å": "O 1.84, O 1.92, O 2.00, O 2.39, O 2.43", "next_site_eV": 0.14, "neighbours_there_Å": "O 1.83, O 1.86, O 1.87, O 1.97", "guest_moves_Å": 4.9, "film's_largest_move_Å": 0.9}, {"top_eV": 0.54, "neighbours_at_the_top_Å": "O 1.71, O 1.85, O 1.91, O 2.40", "next_site_eV": 0.5, "neighbours_there_Å": "O 1.74, O 1.97, O 2.13, O 2.16, O 2.43, O 2.47", "guest_moves_Å": 1.5, "film's_largest_move_Å": 1.1, "lesser_sites_passed": 1}], "film's_bonds_changed_at_the_end": "none", "lasting_change_in_the_film_eV": 0.0}}, "cell 3": {"search": "275 pulls and 13 bands met 74 sites and 27 converged saddles, in 7,490 force calls, of which the last 3,809 gained little or nothing.", "barrier_eV": {"r²SCAN": 1.95, "r²SCAN+rVV10": 1.96, "PBEsol": 1.8, "HSE06": 1.95, "DD-PBE0": 1.95}, "r²SCAN": {"lowest_site": {"film's_bonds_changed": "none", "neighbours_Å": "O 1.97, O 1.98, O 2.00, O 2.04", "guest's_Bader_charge_e": 0.9, "cell's_moment_μB": 0, "film's_strain_energy_eV": 0.72, "atoms_within_3.6_Å_of_the_guest_xyz": "O 1.10 1.61 -0.28; O 0.41 0.14 1.94; O 0.47 -1.45 -1.30; O -1.08 1.01 -1.41; Hf -0.10 -0.12 -2.79; O -2.55 -0.02 1.33; O 2.75 -1.09 0.50; Hf 1.40 2.09 1.77; Hf -0.34 2.94 -1.08; Hf -1.32 -0.46 2.95; O 2.06 0.05 -2.57; O -1.58 -2.23 1.86; Hf 2.48 -1.81 -1.34; Hf 1.97 -1.12 2.59; O -1.76 -2.94 -0.82"}, "highest_top": {"distance_from_the_lowest_site_Å": 2.8, "film's_bonds_changed_since_then": {"broken": {"Hf–O": 2}, "made": {"Hf–O": 2}}, "neighbours_Å": "O 1.93, O 2.06, O 2.09, O 2.11, Hf 2.53, Hf 2.65", "guest's_Bader_charge_e": 0.89, "cell's_moment_μB": 0, "film's_strain_energy_eV": 0.98, "atoms_within_3.6_Å_of_the_guest_xyz": "O 0.65 -0.65 1.69; O 1.66 1.21 0.07; O -0.67 0.78 -1.82; O 0.74 -1.24 -1.54; Hf 1.43 0.75 -1.94; Hf -1.22 -1.74 -1.57; O -1.42 -2.21 0.38; O -2.41 0.35 1.20; Hf 0.88 1.45 2.13; Hf -1.42 -1.15 2.23; O -0.62 2.70 1.48; O -0.85 0.77 3.14; O -3.07 -0.85 -1.26; O 3.15 -0.56 -1.36; O 1.75 -2.99 0.22; Hf 1.62 -2.44 2.08"}, "hops": [{"top_eV": 0.31, "neighbours_at_the_top_Å": "O 1.96, O 1.97, O 2.02, O 2.04", "next_site_eV": 0.12, "neighbours_there_Å": "O 1.96, O 1.98, O 2.02, O 2.10", "guest_moves_Å": 0.1, "film's_largest_move_Å": 1.2, "lesser_sites_passed": 1}, {"top_eV": 1.95, "neighbours_at_the_top_Å": "O 1.93, O 2.06, O 2.09, O 2.11, Hf 2.53, Hf 2.65", "next_site_eV": 0.04, "neighbours_there_Å": "O 1.88, O 1.90, O 1.92, O 2.19", "guest_moves_Å": 6.2, "film's_largest_move_Å": 0.3, "lesser_sites_passed": 1}, {"top_eV": 1.9, "neighbours_at_the_top_Å": "O 1.78, O 1.85, O 1.87, Hf 2.58", "next_site_eV": 0.68, "neighbours_there_Å": "O 1.93, O 1.94, O 1.96, O 2.02", "guest_moves_Å": 5.3, "film's_largest_move_Å": 0.2, "lesser_sites_passed": 1}, {"top_eV": 1.88, "neighbours_at_the_top_Å": "O 1.76, O 1.93, O 2.26, O 2.32, O 2.36, Hf 2.65", "next_site_eV": 0.63, "neighbours_there_Å": "O 1.94, O 2.02, O 2.09, O 2.22", "guest_moves_Å": 7.5, "film's_largest_move_Å": 0.3, "lesser_sites_passed": 4}], "film's_bonds_changed_at_the_end": {"broken": {"Hf–O": 2}, "made": {"Hf–O": 1}}, "lasting_change_in_the_film_eV": -0.08}}, "cell 4": {"search": "200 pulls and 10 bands met 49 sites and 12 converged saddles, in 4,757 force calls, of which the last 3,761 gained little or nothing.", "barrier_eV": {"r²SCAN": 1.34, "r²SCAN+rVV10": 1.34, "PBEsol": 1.29, "HSE06": 1.45, "DD-PBE0": 1.43}, "r²SCAN": {"lowest_site": {"film's_bonds_changed": "none", "neighbours_Å": "O 1.88, O 1.95, O 1.97, O 2.04", "guest's_Bader_charge_e": 0.89, "cell's_moment_μB": 0, "film's_strain_energy_eV": 0.72, "atoms_within_3.6_Å_of_the_guest_xyz": "O 1.22 -0.06 -1.44; O -0.48 0.93 1.64; O 0.92 -1.42 1.01; O -1.83 -0.90 -0.03; O -0.01 2.52 -1.12; Hf 2.12 -1.70 -0.71; Hf -0.87 -2.65 0.55; Hf -0.01 2.75 0.90; O 0.37 -2.71 -1.09; Hf -2.61 0.48 1.37; O -2.15 2.08 0.09; O -2.39 0.55 -2.47; O 1.73 0.65 3.04"}, "highest_top": {"distance_from_the_lowest_site_Å": 9.5, "film's_bonds_changed_since_then": {"broken": {"Hf–O": 2}, "made": {"Hf–O": 2}}, "neighbours_Å": "O 1.94, O 2.12, O 2.33, O 2.45, O 2.45, O 2.47, Hf 2.73", "guest's_Bader_charge_e": 0.91, "cell's_moment_μB": 0, "film's_strain_energy_eV": 1.39, "atoms_within_3.6_Å_of_the_guest_xyz": "O 0.91 1.66 -0.44; O 1.05 -1.38 1.22; O -1.19 0.80 -1.84; O -1.01 -2.02 -0.96; O 1.45 -0.66 -1.86; O -1.65 -0.29 1.82; Hf -0.47 -0.92 -2.52; Hf 0.36 -0.17 2.80; O 0.54 1.75 2.26; Hf -0.76 2.83 -1.06; O -2.22 2.29 0.29; Hf 2.33 1.30 -1.87; Hf 0.41 -3.23 0.41"}, "hops": [{"top_eV": 0.65, "neighbours_at_the_top_Å": "O 1.77, O 1.84, O 1.87", "next_site_eV": 0.46, "neighbours_there_Å": "O 1.89, O 2.01, O 2.44, O 2.46", "guest_moves_Å": 5.2, "film's_largest_move_Å": 0.3, "lesser_sites_passed": 4}, {"top_eV": 0.74, "neighbours_at_the_top_Å": "O 1.87, O 1.91, O 2.19, O 2.49", "next_site_eV": 0.51, "neighbours_there_Å": "O 1.91, O 1.94, O 1.95, O 2.10, Hf 2.64", "guest_moves_Å": 3.8, "film's_largest_move_Å": 0.6, "lesser_sites_passed": 1}, {"top_eV": 0.81, "neighbours_at_the_top_Å": "O 1.80, O 1.86, O 2.17", "next_site_eV": 0.3, "neighbours_there_Å": "O 1.87, O 1.88, O 1.90, O 1.96", "guest_moves_Å": 2.1, "film's_largest_move_Å": 0.6}, {"top_eV": 1.34, "neighbours_at_the_top_Å": "O 1.94, O 2.12, O 2.33, O 2.45, O 2.45, O 2.47, Hf 2.73", "next_site_eV": 0.87, "neighbours_there_Å": "O 1.92, O 1.95, O 2.01, O 2.19", "guest_moves_Å": 5.5, "film's_largest_move_Å": 0.8, "lesser_sites_passed": 3}], "film's_bonds_changed_at_the_end": {"broken": {"Hf–O": 3}, "made": {"Hf–O": 3}}, "lasting_change_in_the_film_eV": 0.79}}}, "doubts": ["Some of these results are doubtful; see the notes after them."], "notes_on_the_results": {"doubts": ["In cell 4 the guest leaves the film damaged, so a lower way probably exists, which may be a collective one."]}, "run_times": ["further relaxations at one charge, in r²SCAN at the searches' cutoff, in our DFT code, 4 runs (109 atoms): 55 to 69 s each on one H100.", "a stretch of the search for hops, in r²SCAN at the searches' cutoff, in our DFT code, 4 runs (109 atoms): 572 to 1,017 s each on one H100.", "bands that could complete a lower chain, in r²SCAN at the searches' cutoff, in our DFT code, 3 runs (109 atoms): 24 to 34 s each on one H100.", "single points in r²SCAN, with the search for lower states, in our DFT code, 13 runs (108 to 109 atoms): 137 to 789 s each on 8 vCPUs (AMD EPYC 9755).", "single points in r²SCAN, then r²SCAN+rVV10, then PBEsol, with the search for lower states, in our DFT code, 11 runs (109 atoms): 157 to 227 s each on 8 vCPUs (AMD EPYC 9755).", "single points in HSE06, then DD-PBE0, with the search for lower states, in our DFT code, 7 runs (109 atoms): 17 to 19 s each on one H100.", "single points in HSE06, then DD-PBE0, with the search for lower states, in our DFT code, 4 runs (109 atoms): 401 to 456 s each on 16 vCPUs (AMD EPYC 9755, Intel Xeon 6975P-C).", "relaxations of the film with the guest taken out, in r²SCAN at the searches' cutoff, in our DFT code, 4 runs (108 atoms): 189 to 298 s each on 4 vCPUs (AMD EPYC 9755).", "single point with r²SCAN, then the RPA, in our DFT code, 3 runs (109 atoms): 38 s each on one H100."]}